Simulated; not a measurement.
{"formula": "Ca2O(SO4)", "space_group": "C2/m", "property": "band gap under pressure", "method": {"name": "r²SCAN, from cells of slightly less and more volume with the shape and atoms relaxed, at 0 K", "program": "dft", "known_error": "In our tests of r²SCAN on nine mostly stiff crystals without moments, the gap's dE/d ln V was on average 1.0 eV from the measured one and its dE/dP 7 meV per GPa, though a soft crystal's error per GPa can be many times that."}, "notes": ["The remaining notes are on the crystal's structure and ground state.", "The gap in r²SCAN is typically 20 to 30% too narrow, by our tests."], "caution": "Some of these results are doubtful; see the notes after them.", "values": {"gap_slope_with_pressure_meV_per_GPa": -5.3, "gap_slope_with_log_volume_eV": 0.26, "least_direct_gap_slope_with_log_volume_eV": 0.14, "hydrostatic_bulk_modulus_GPa": 48.2}, "structure": {"cell": {"a": 12.158, "b": 5.533, "c": 6.926, "beta": 110.62}, "sites": [["Ca", "4i", 0.0076, 0, 0.7697], ["Ca", "4i", 0.3537, 0, 0.8845], ["S", "4i", 0.3147, 0, 0.3562], ["O", "4g", 0, 0.2495, 0], ["O", "4i", 0.1957, 0, 0.3654], ["O", "4i", 0.4019, 0, 0.5664], ["O", "8j", 0.1712, 0.2818, 0.7617]], "relaxed_in": "r²SCAN", "starting_structure": "a calculated one from the Open Quantum Materials Database"}, "ground_state": {"method": "r²SCAN", "program": "dft", "energy_above_hull_meV_per_atom": 99, "band_gap_eV": 4.02, "magnetic_order": "none"}, "notes_on_the_results": {"notes": ["With 2% less and more volume (steps of 0.02 in ln V), and the shape and atoms relaxed, the pressure changes by +1.02 and −0.90 GPa, which is a bulk modulus of 48.2 GPa. Each 1% of volume changes a by 0.11%, b by 0.33% and c by 0.46%, and the angles too.", "The r²SCAN gap changes by −4 meV when squeezed and by +7 meV when stretched, so dE/d ln V is 0.26 eV and dE/dP is −5.3 meV per GPa.", "The least direct gap changes by −1 meV when squeezed and by +4 meV when stretched, so its dE/d ln V is 0.14 eV and its dE/dP is −2.8 meV per GPa. The two sides differ, so that slope is rough.", "Its elastic constants didn't settle whether the structure is mechanically stable, and these results are for it with its symmetry kept.", "A slope of under 1 eV in the volume is within the method's error, so even its sign is unsure."]}, "run_times": {"this_property": ["r²SCAN relaxation in a fixed cell, 9 runs (16 atoms, 200 k-points): from 12 s (3 steps) to 23 s (6 steps) on 16 vCPUs (AMD EPYC), summing to 2.5 min.", "r²SCAN single point with band energies, 3 runs (16 atoms, 48 k-points, bands at 47 k-points): 16 to 17 s each on 4 vCPUs (AMD EPYC), summing to 49 s.", "Together these used 44 vCPU-minutes."]}}